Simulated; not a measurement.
{"formula": "La2CoGaSb", "space_group": "P4/mmm", "property": "Mössbauer parameters", "of": {"nucleus": "121Sb"}, "method": {"name": "r²SCAN+rVV10", "program": "dft", "known_error": "In our tests its isomer shifts missed 16 measured ones by 0.5 mm/s on average, and its quadrupole couplings missed 83 measured ones of various elements, three of them Sb's, by 10% in the median."}, "notes": ["The parameters are for atoms at rest. Velocities are for the γ ray of 37.13 keV. The coupling is eQVzz, for the ground level's tabulated quadrupole moment Q of −543 mb (Stone, IAEA, INDC(NDS)-0833, 2021).", "The isomer shift is against InSb, from the density at the nucleus by a straight line that is fitted to the measured shifts of 16 sites. In our tests that line put InSb itself at +0.47 mm/s, and not at zero. How well it ranks similar crystals hasn't been tested.", "Spin–orbit coupling is left out, which can move the gradients at and beside Sb. In our tests it moved some heavy elements' by next to nothing, and Bi's in Bi₂Se₃ by over half.", "The remaining notes are on the crystal's structure and ground state.", "r²SCAN puts the magnetic metals Cr, Fe and Co too low in energy beside many of their compounds, so one that has been made can seem unstable, most of all where that element is among its competing phases."], "values": {"sites": {"Sb": {"isomer_shift_mm_per_s": 0.84, "quadrupole_coupling_mm_per_s": 2.17, "Vzz_1e21_V_per_m2": -4.95, "asymmetry": 0, "Vzz_axis": "along c"}}}, "structure": {"cell": {"a": 5.247, "c": 4.575}, "sites": [["La", "2e", 0, 0.5, 0.5], ["Co", "1b", 0, 0, 0.5], ["Ga", "1a", 0, 0, 0], ["Sb", "1c", 0.5, 0.5, 0]], "relaxed_in": "r²SCAN+rVV10", "starting_structure": "a calculated one from the Alexandria database"}, "ground_state": {"method": "r²SCAN+rVV10", "program": "dft", "energy_above_hull_meV_per_atom": 148, "magnetic_order": "none"}, "notes_on_the_results": {"notes": ["By Löwdin's projections, Sb's valence shell holds 1.57 s and 3.76 p electrons, of which the p orbital along the axis of Vzz holds 1.28 electrons, and the two across it 1.24 each on average. These counts move charge from anions to cations, so they compare only between sites with like neighbours, and to about 0.03 electron. In our tests an imbalance of under 0.2 electron followed the gradient poorly. In a few test crystals an s electron was worth about −19 mm/s of shift, and a p electron +1."]}, "run_times": {"this_property": ["r²SCAN+rVV10 single point with electric field gradients (5 atoms, 3,146 k-points): 20 s on 16 vCPUs (Intel Xeon).", "r²SCAN+rVV10 single point with electric field gradients (5 atoms, 1,458 k-points): 47 s on 4 vCPUs (Intel Xeon).", "r²SCAN+rVV10 single point (5 atoms, 686 k-points): 38 s on 4 vCPUs (Intel Xeon).", "Together these used 11 vCPU-minutes."]}}